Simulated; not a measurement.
{"formula": "AuTa2Se6", "space_group": "C2/m", "property": "electric field gradients and quadrupole couplings", "method": {"name": "r²SCAN+rVV10", "program": "dft", "known_error": "These runs use's own PAW data, which differ from the ground state's."}, "notes": ["The gradients are for atoms at rest. Vzz is the tensor's principal value of largest size. A coupling is the size of eQVzz/h, for the isotope's tabulated quadrupole moment Q (Stone, IAEA, INDC(NDS)-0833, 2021). A site's number counts its element's sites in the structure's order.", "Spin–orbit coupling is left out, which can move the gradients at and beside Au and Ta. In our tests it moved some heavy elements' by next to nothing, and Bi's in Bi₂Se₃ by over half."], "caution": "Some of these results are doubtful; see the notes after them.", "values": {"sites": {"Au": {"Vzz_1e21_V_per_m2": 15.0, "asymmetry": 0.21, "Vzz_axis": "along b", "isotope": "197Au", "quadrupole_coupling_size_MHz": 198, "highest_NQR_line_MHz": 99.6}, "Ta": {"Vzz_1e21_V_per_m2": 11.7, "asymmetry": 0.87, "isotope": "181Ta", "quadrupole_coupling_size_MHz": 895, "highest_NQR_line_MHz": 176}, "Se1": {"Vzz_1e21_V_per_m2": 23.0, "asymmetry": 0.18}, "Se2": {"Vzz_1e21_V_per_m2": 22.1, "asymmetry": 0.1}, "Se3": {"Vzz_1e21_V_per_m2": 4.82, "asymmetry": 0.11}}}, "structure": {"cell": {"a": 12.614, "b": 3.419, "c": 10.57, "beta": 115.99}, "sites": [["Au", "2a", 0, 0, 0], ["Ta", "4i", 0.3162, 0, 0.7063], ["Se", "4i", 0.0124, 0, 0.2444], ["Se", "4i", 0.2226, 0, 0.1322], ["Se", "4i", 0.3407, 0, 0.4594]], "relaxed_in": "r²SCAN+rVV10", "starting_structure": "a calculated one from the Alexandria database"}, "ground_state": {"method": "r²SCAN+rVV10", "program": "dft", "energy_above_hull_meV_per_atom": 19, "magnetic_order": "none"}, "notes_on_the_results": {"notes": ["By Löwdin's projections in the DFT code, Au's d orbitals hold 9.50 electrons, and dxy + dx²−y² − (dxz + dyz)/2 − dz² is −0.29, with z along the axis of Vzz. These counts move charge from anions to cations, so they compare only between sites with like neighbours, and to about 0.03 electron. A positive imbalance makes Vzz more positive, but uneven p orbitals, which aren't counted, often outweigh it.", "The gradient at Au is less sure than the known error says. Those of linear gold(I) were 11 to 38% too small, and those of square-planar gold(III) up to 1.9 mm/s off, most of all where the measured one is near zero.", "At Ta, Se1, Se2 and Se3, a coarser mesh of k-points may change the gradient by up to a quarter, or by 0.04 × 10²¹ V/m² where it is small.", "Where the asymmetry is near 1, Vzz's sign and axis say little."]}, "run_times": {"this_property": ["r²SCAN+rVV10 single point with electric field gradients (9 atoms, 2,100 k-points): 46 s on 16 vCPUs (Intel Xeon).", "r²SCAN+rVV10 single point with electric field gradients on a coarser k-mesh as a check (9 atoms, 960 k-points): 2.6 min on 4 vCPUs (Intel Xeon).", "r²SCAN+rVV10 single point (9 atoms, 432 k-points): 19 s on 16 vCPUs (AMD EPYC).", "Together these used 28 vCPU-minutes."]}}